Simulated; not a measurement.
{"material": "amorphous SiO₂/largely crystalline HfO₂ with an oxide layer of 75% Ba and 25% Yb", "family": "dipole layers between amorphous silica and largely crystalline hafnia", "design": {"dopant": "Yb", "codopant": "Ba", "share": 75}, "added_cations_1e14_per_cm2": {"Ba": 5.44, "Yb": 1.81}, "method": "Learned potentials made this structure. NEP89 quenched the two films, and PET-MAD relaxed them, and then, with every mass set to 25 u, melted the middle of the stack at 5000 K, held it at 3200 K for 4.5 ps, cooled it to 1400 K in 9 ps and then to 100 K, and relaxed it. r²SCAN in VASP at 420 eV (PAW, Γ point, dipole correction) then relaxed it for up to 12 steps, towards 0.12 eV/Å. Atoms tagged 0 stayed where the potentials put them, and those tagged 2 moved as one body. A threshold shift is the vacuum step of a blank, which is the same stack with a layer of HfO₂, less this stack's. The learned potential is poor for open 4f shells, so it melted Lu in place of Yb, and only the DFT relaxation tells the two apart. There Yb is trivalent, with its 4f electrons held in the core, so their levels are left out of the gap. Our DFT code has no PAW file of Eu, Gd or Yb with 4f in the core, so VASP calculated these cells. The undoped ones are our DFT code's.", "check_against_measurements": "This method missed its check: for six elements, differences between mean shifts were 0.32 V off, where 0.25 was allowed and predicting no change gives 0.44. That supports a large change's direction, and not its size. The other quantities are unchecked. No measured shift was compared for Ba. No measured shift was compared for Yb.", "limits": "There is no silicon channel, gate metal or fixed charge, and the layer was put at the interface by hand. The potentials have no explicit long-range electrostatics. PET-MAD's energies favour large dipoles more than r²SCAN's do, so it probably exaggerates differences between layers. The slab's free faces can set its gap. The melt's height is fixed by an assumed volume for each oxide, which the added thickness mostly repeats.", "note": "This is one small glass. Its step scatters from glass to glass by 0.6 to 1.2 V, depending on the layer, so only the mean of many is a prediction. A state's shares are of its weight inside VASP's PAW spheres, and another division would give other shares.", "zero_of_the_shifts": "The blank only adds HfO₂ to HfO₂, which should shift nothing, yet its vacuum step lies 0.26 ± 0.05 V from that of the stack with no layer, for an unknown cause. So the zero of these shifts is unsure by about that much, and those from the blank were mostly more negative than the measured ones.", "threshold_shift_of_all_cells_V": {"mean": -1.179, "standard_error": 0.086, "cells": 127, "mean_from_the_stack_with_no_layer": -0.911}, "r2SCAN": {"vacuum_step_hafnia_less_silica_eV": -0.015, "slab_gap_eV": 3.932, "highest_filled_state_shares": {"O": 0.9, "Si": 0.0, "Hf": 0.06, "Yb": 0.02, "Ba": 0.01}, "lowest_empty_state_shares": {"O": 0.4, "Si": 0.29, "Hf": 0.29, "Yb": 0.01, "Ba": 0.02}, "threshold_shift_V": -1.505, "largest_force_left_eV_per_angstrom": 0.563, "dopants": {"Ba": {"effective_coordination_number": 5.06, "oxygen_bond_angstrom": 2.66, "share_of_its_oxygens_on_Si": 0.6, "share_of_its_oxygens_on_Hf": 0.56}, "Yb": {"effective_coordination_number": 3.99, "oxygen_bond_angstrom": 2.13, "share_of_its_oxygens_on_Si": 0.25, "share_of_its_oxygens_on_Hf": 0.75}}, "Si_O_Si_bridges": 42, "oxygens_on_one_Si": 12, "O_O_bonds": 0}, "structure_from_the_learned_potentials": {"cell_angstrom": [10.5, 10.5, 30.0], "elements": "O Si O Si O O O Si O O Si Si O O Si Si O Si O Si O O O O O O Si O O Si Si O Si O O O O O O O O O Si O Si Si Si Si O O O O O O O O Si Si O O O O Si Si O O Si O O O O Si O O Hf O Hf O O O O O O O Hf Hf O Hf O O O O O O O O O O O Hf O Hf O O O Hf Hf O Hf O Hf O O O O Hf O O O O O Hf Hf Hf O Hf O Hf O O O O O Hf Hf O Hf Hf Hf O Hf O Hf O Yb O Ba Ba Ba O Ba O O Ba O O O Yb O O Ba", "tags": "10011010111001110001011000111001110010000001100101111000100010110011111012112111111111122212211122222221211122212221212122211111222121122221112211111111111111111", "positions_angstrom": [[5.841, 1.872, 12.412], [8.084, 5.656, 6.825], [2.458, 1.23, 8.022], [0.371, 10.133, 16.454], [4.166, 6.439, 10.218], [4.621, 7.228, 5.73], [2.281, 2.823, 10.142], [8.967, 0.831, 7.41], [3.385, 8.13, 12.411], [6.047, 8.469, 10.982], [1.525, 2.044, 11.403], [7.81, 8.662, 7.027], [7.625, 8.585, 8.66], [8.368, 6.894, 10.792], [3.174, 6.724, 11.664], [6.772, 9.374, 9.838], [8.011, 5.58, 8.454], [2.859, 3.557, 5.992], [8.404, 7.239, 6.498], [9.628, 5.894, 13.864], [5.014, 1.647, 7.468], [10.024, 7.092, 12.779], [1.187, 0.94, 17.048], [6.356, 9.006, 6.395], [0.539, 3.223, 8.19], [4.599, 8.04, 8.194], [6.901, 1.627, 11.285], [9.278, 4.469, 10.378], [6.138, 6.902, 13.226], [5.016, 5.669, 6.144], [3.93, 6.607, 8.62], [7.391, 0.141, 10.708], [1.242, 7.36, 9.457], [3.565, 5.385, 12.428], [9.648, 1.973, 6.461], [4.716, 5.544, 7.722], [0.94, 0.647, 10.75], [10.43, 6.488, 9.178], [6.643, 5.344, 6.06], [5.637, 10.237, 8.984], [2.336, 6.854, 8.378], [2.965, 3.714, 7.604], [6.07, 1.26, 8.615], [8.265, 2.459, 11.555], [6.713, 6.47, 14.778], [10.417, 3.417, 6.671], [4.815, 8.59, 6.664], [9.053, 7.985, 11.862], [9.85, 0.458, 8.704], [9.679, 9.194, 10.967], [7.908, 8.692, 12.754], [0.32, 2.957, 11.959], [1.716, 6.904, 10.919], [3.967, 4.629, 5.397], [7.546, 1.38, 7.968], [0.984, 8.976, 9.269], [6.286, 8.456, 12.684], [3.644, 0.997, 6.879], [3.87, 9.921, 6.449], [9.304, 4.615, 6.44], [2.587, 1.646, 12.486], [1.226, 3.705, 5.689], [9.037, 5.894, 9.683], [9.378, 3.615, 11.74], [8.76, 9.914, 6.622], [3.258, 1.998, 5.633], [0.032, 10.106, 9.916], [5.432, 9.56, 13.42], [6.087, 2.224, 9.915], [9.03, 4.578, 12.982], [1.242, 9.382, 15.29], [2.073, 2.758, 8.556], [3.458, 7.995, 18.847], [3.226, 9.015, 22.781], [8.014, 3.235, 19.212], [7.873, 7.947, 20.682], [1.474, 7.901, 23.066], [3.852, 0.473, 18.415], [5.38, 0.075, 20.431], [6.385, 7.65, 15.806], [7.969, 3.834, 17.296], [10.16, 3.442, 19.286], [4.337, 5.737, 17.17], [8.625, 2.324, 20.994], [3.206, 3.714, 20.457], [3.264, 6.802, 20.447], [4.745, 2.555, 20.985], [10.225, 10.488, 24.169], [8.473, 4.085, 24.595], [4.972, 4.085, 24.603], [6.11, 3.754, 19.159], [8.476, 1.28, 24.544], [1.476, 9.34, 24.593], [1.649, 8.069, 20.928], [8.234, 5.025, 20.422], [1.855, 5.289, 20.326], [10.224, 9.015, 22.78], [8.473, 9.337, 24.595], [4.974, 6.528, 24.545], [3.226, 5.235, 24.171], [10.221, 1.238, 22.584], [3.226, 10.484, 24.172], [1.471, 6.529, 24.538], [1.259, 10.491, 20.046], [1.47, 1.281, 24.542], [10.41, 1.499, 20.477], [10.283, 5.212, 20.428], [2.264, 3.333, 16.009], [6.724, 10.486, 24.171], [3.227, 3.766, 22.78], [8.472, 2.65, 23.069], [6.413, 9.097, 18.229], [6.72, 3.766, 22.782], [3.226, 1.238, 22.589], [4.975, 9.336, 24.598], [5.076, 7.609, 17.443], [6.719, 6.489, 22.589], [4.578, 5.299, 20.499], [6.722, 9.017, 22.779], [1.5, 2.636, 21.023], [10.224, 6.488, 22.585], [8.473, 7.901, 23.069], [6.723, 5.234, 24.173], [3.032, 1.772, 16.936], [5.003, 7.82, 20.97], [0.081, 8.814, 19.648], [7.204, 1.293, 18.88], [7.108, 9.777, 19.912], [1.477, 4.087, 24.595], [3.225, 6.489, 22.588], [4.978, 1.279, 24.547], [6.139, 5.0, 15.118], [8.475, 6.526, 24.539], [5.923, 4.444, 17.197], [6.601, 6.282, 20.397], [10.225, 3.764, 22.78], [4.974, 7.898, 23.07], [1.476, 2.65, 23.068], [10.225, 5.235, 24.168], [10.293, 6.775, 19.345], [5.225, 1.794, 19.157], [3.334, 2.968, 18.717], [4.973, 2.648, 23.072], [6.723, 1.24, 22.587], [3.256, 9.453, 14.569], [0.286, 5.461, 14.827], [5.891, 4.861, 11.485], [6.898, 10.476, 16.012], [1.749, 6.72, 16.609], [5.194, 2.58, 16.956], [3.862, 10.351, 11.243], [3.769, 8.242, 16.069], [9.418, 0.218, 16.048], [3.898, 3.3, 14.132], [0.307, 9.008, 17.709], [9.194, 10.257, 19.994], [8.324, 6.415, 14.641], [3.369, 9.865, 20.141], [6.452, 6.326, 18.452], [3.754, 0.81, 15.331], [10.238, 3.025, 16.06]]}, "structure_after_r2SCAN": {"cell_angstrom": [10.5, 10.5, 30.0], "elements": "O Si O Si O O O Si O O Si Si O O Si Si O Si O Si O O O O O O Si O O Si Si O Si O O O O O O O O O Si O Si Si Si Si O O O O O O O O Si Si O O O O Si Si O O Si O O O O Si O O Hf O Hf O O O O O O O Hf Hf O Hf O O O O O O O O O O O Hf O Hf O O O Hf Hf O Hf O Hf O O O O Hf O O O O O Hf Hf Hf O Hf O Hf O O O O O Hf Hf O Hf Hf Hf O Hf O Hf O Yb O Ba Ba Ba O Ba O O Ba O O O Yb O O Ba", "tags": "10011010111001110001011000111001110010000001100101111000100010110011111012112111111111122212211122222221211122212221212122211111222121122221112211111111111111111", "positions_angstrom": [[6.118, 1.584, 12.492], [8.084, 5.656, 6.825], [2.458, 1.23, 8.022], [-0.249, 9.214, 16.493], [4.15, 6.384, 10.214], [4.621, 7.228, 5.73], [2.32, 2.907, 10.115], [8.967, 0.831, 7.41], [3.309, 7.94, 12.47], [6.037, 8.399, 11.004], [1.574, 2.171, 11.392], [7.81, 8.662, 7.027], [7.625, 8.585, 8.66], [8.443, 6.935, 10.753], [3.133, 6.624, 11.568], [6.704, 9.302, 9.828], [8.011, 5.58, 8.454], [2.859, 3.557, 5.992], [8.404, 7.239, 6.498], [9.489, 5.667, 13.802], [5.014, 1.647, 7.468], [10.014, 6.912, 12.818], [0.732, -0.05, 16.948], [6.356, 9.006, 6.395], [0.539, 3.223, 8.19], [4.599, 8.04, 8.194], [7.058, 1.437, 11.248], [9.239, 4.436, 10.296], [6.239, 6.544, 13.047], [5.016, 5.669, 6.144], [3.93, 6.607, 8.62], [7.506, -0.013, 10.64], [1.23, 7.374, 9.428], [3.315, 5.256, 12.346], [9.648, 1.973, 6.461], [4.716, 5.544, 7.722], [0.987, 0.736, 10.784], [10.43, 6.488, 9.178], [6.643, 5.344, 6.06], [5.637, 10.237, 8.984], [2.336, 6.854, 8.378], [2.965, 3.714, 7.604], [6.07, 1.26, 8.615], [8.422, 2.275, 11.418], [6.579, 5.984, 14.628], [10.417, 3.417, 6.671], [4.815, 8.59, 6.664], [9.16, 7.922, 11.866], [9.85, 0.458, 8.704], [9.864, 9.194, 11.11], [7.972, 8.527, 12.755], [0.339, 3.079, 11.901], [1.674, 6.905, 10.89], [3.967, 4.629, 5.397], [7.546, 1.38, 7.968], [0.984, 8.976, 9.269], [6.388, 8.157, 12.652], [3.644, 0.997, 6.879], [3.87, 9.921, 6.449], [9.304, 4.615, 6.44], [2.629, 2.072, 12.554], [1.226, 3.705, 5.689], [9.032, 5.892, 9.668], [9.346, 3.564, 11.628], [8.76, 9.914, 6.622], [3.258, 1.998, 5.633], [0.095, 10.147, 9.957], [5.602, 9.098, 13.633], [6.138, 2.135, 9.985], [8.819, 4.47, 12.851], [0.501, 8.294, 15.372], [2.073, 2.758, 8.556], [2.938, 6.991, 18.527], [2.703, 8.018, 22.408], [7.454, 2.244, 18.919], [7.552, 6.986, 20.436], [0.95, 6.904, 22.694], [3.385, -0.521, 17.915], [4.636, -0.853, 20.13], [5.947, 7.0, 15.689], [7.479, 2.771, 16.972], [9.584, 2.463, 18.916], [3.932, 4.684, 16.762], [8.101, 1.405, 20.666], [2.659, 2.744, 20.101], [2.75, 5.83, 20.146], [4.234, 1.656, 20.635], [9.701, 9.49, 23.797], [7.95, 3.088, 24.223], [4.449, 3.088, 24.23], [5.559, 2.758, 18.723], [7.952, 0.282, 24.172], [0.953, 8.342, 24.22], [1.082, 7.029, 20.586], [7.688, 4.035, 20.074], [1.342, 4.334, 19.892], [9.7, 8.018, 22.407], [7.95, 8.34, 24.222], [4.45, 5.531, 24.173], [2.702, 4.238, 23.799], [9.698, 0.241, 22.212], [2.703, 9.487, 23.799], [0.948, 5.532, 24.166], [0.584, 9.445, 19.869], [0.947, 0.284, 24.169], [9.849, 0.501, 20.135], [9.752, 4.153, 20.135], [1.572, 2.387, 15.86], [6.201, 9.488, 23.799], [2.703, 2.768, 22.408], [7.949, 1.652, 22.697], [5.816, 8.038, 18.216], [6.197, 2.769, 22.409], [2.702, 0.241, 22.217], [4.451, 8.339, 24.226], [4.57, 6.597, 17.162], [6.195, 5.492, 22.217], [4.057, 4.34, 20.088], [6.198, 8.02, 22.407], [0.936, 1.705, 20.654], [9.7, 5.49, 22.212], [7.949, 6.903, 22.696], [6.199, 4.237, 23.801], [2.544, 0.845, 16.498], [4.573, 6.812, 20.615], [-0.739, 7.764, 19.676], [6.591, 0.293, 18.679], [6.438, 8.837, 19.849], [0.954, 3.09, 24.222], [2.702, 5.491, 22.215], [4.454, 0.282, 24.175], [6.023, 4.469, 14.774], [7.952, 5.529, 24.166], [5.523, 3.457, 16.801], [6.078, 5.297, 20.037], [9.702, 2.766, 22.407], [4.451, 6.901, 22.698], [0.952, 1.652, 22.695], [9.702, 4.238, 23.796], [9.695, 5.746, 19.097], [4.632, 0.817, 18.841], [2.807, 1.905, 18.406], [4.45, 1.651, 22.699], [6.199, 0.243, 22.215], [2.413, 8.329, 14.485], [0.153, 5.068, 14.679], [5.534, 4.239, 11.822], [6.35, 9.684, 16.023], [0.876, 5.984, 16.905], [4.62, 1.673, 16.484], [4.046, 10.542, 12.349], [3.162, 7.012, 15.799], [8.868, -0.589, 16.061], [2.808, 3.981, 14.475], [-0.452, 8.124, 17.752], [8.506, 9.356, 19.844], [8.218, 6.12, 14.703], [2.698, 8.921, 19.626], [5.978, 5.304, 18.087], [2.995, -0.232, 14.861], [9.646, 1.979, 15.801]]}, "run_times": ["melt and quench of 2 cells with the learned potential PET-MAD, 64 runs (161 atoms): 2,278 to 5,481 s each on 4 vCPUs (AMD EPYC, Intel Xeon).", "r²SCAN relaxation in VASP, 127 runs (161 atoms): 1,347 to 9,140 s each on 16 vCPUs (AMD EPYC, Intel Xeon).", "HSE06 single point in VASP, 4 runs (161 atoms): 1,898 to 2,344 s each on 16 vCPUs (AMD EPYC)."]}